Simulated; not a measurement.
{"formula": "CaLa", "space_group": "P-3m1", "property": "a calculation that gave no result", "of": {"calculation": "the spins' linear response", "settings": {"transition": "Curie", "functional": "r2SCAN"}}, "method": {"name": "the spins' linear response, for the crystal as relaxed in r²SCAN", "program": "dft"}, "notes": ["The remaining notes are on the crystal's structure and ground state.", "r²SCAN can give a metal moments that are too large, or that the real one lacks, and can choose the wrong order."], "structure": {"cell": {"a": 3.865, "c": 12.723}, "sites": [["Ca", "2d", "1/3", "2/3", 0.129], ["La", "2d", "1/3", "2/3", 0.6173]], "relaxed_in": "r²SCAN", "starting_structure": "a calculated one from the Alexandria database"}, "ground_state": {"method": "r²SCAN", "program": "dft", "energy_above_hull_meV_per_atom": 8, "magnetic_order": "ferromagnetic"}, "notes_on_the_results": {"notes": ["The calculation in r²SCAN gave no ordering temperature. The response couldn't be completed, as happens where a moment dies on the finer mesh or the state is unstable, so there are no values."]}, "run_times": {"this_calculation": ["r²SCAN single point (4 atoms, 144 k-points, spin-polarised, light settings): 17 s on 4 vCPUs (Intel Xeon).", "r²SCAN single point with exchange couplings, stopped by an error (4 atoms, 676 k-points, spin-polarised): 47 s on 16 vCPUs (Intel Xeon).", "Together these used 14 vCPU-minutes."]}}